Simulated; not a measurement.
{"material": "monolayer MoSe₂ on ZrC(100)", "family": "contacts to monolayer semiconductors", "design": {"channel": "MoSe2", "contact": "ZrC", "face": null}, "system": "monolayer MoSe₂ on ZrC(100)", "channel": "MoSe₂", "contact": "ZrC", "contact_structure": "rock salt", "contact_face": "(100)", "method": "One unstrained sheet on a slab of the contact, relaxed in r²SCAN+rVV10 by our DFT code, with 0.1 eV of Gaussian smearing, from a structure that the learned potential PET-MAD had chosen and relaxed. The free sheet's HSE06 band edges, with spin–orbit shifts from r²SCAN in VASP, are placed by the electrostatic potential at the sheet's innermost atoms. The values are the cells' weighted mean.", "check_against_measurements": {"summary": "Against published spectra of 18 monolayers on clean conductors (such as those of Bruix et al.), hole barriers were 0.20 eV off (root mean square, and 0.64 at worst), and the change from one channel to another 0.13 eV off, while three monolayer transistors' electron barriers (Xing et al. and Liu et al.) were 0.16 to 0.63 eV under the calculated ones. The change from one contact to another is much less sure: in those spectra it was 0.23 eV off, no better than predicting no change (0.20), and in devices, mostly of thicker flakes that were calculated as one sheet, it was 0.34 eV off against 0.42, a gain that rests on one laboratory's series, with only 5 of 14 large calculated changes measured at half their size or more. One more measured contact gave no result, as its relaxation didn't settle. A later comparison, with one spectrum each of MoSSe, WSSe, PtTe₂, phosphorene, arsenene and PbI₂ (such as that of Sakano et al.), was worse: their hole barriers were 0.38 eV off (0.73 for phosphorene), and a change of channel 0.41 eV, against 0.73 for predicting none. Beyond those, only the dichalcogenides of Mo and W, PtSe₂, InSe and GaSe were compared. The other properties, the metallic compounds and most of the other contacts weren't.", "properties": {"electron barrier": {"bar": "missed, with an error of 0.23 eV in a change of contact in spectra, against 0.20 for predicting no change, though it met the bar in devices and, over all the spectra, for a change of channel", "least_change_taken_as_resolved": "0.45 eV"}, "hole barrier": {"bar": "missed, with an error of 0.23 eV in a change of contact in spectra, against 0.20 for predicting no change, though it met the bar in devices and, over all the spectra, for a change of channel", "least_change_taken_as_resolved": "0.45 eV"}}, "failed": {"a barrier's change between two contacts, against spectra": "an error in a change of 0.23 eV, against a bar of 0.40 and 0.20 for predicting no change, though it beat that against devices"}}, "limits": "This is an ideal, clean and static contact to an undoped sheet, unlike a metal that is evaporated straight onto one. The free sheet's edges are moved rigidly, which leaves out the contact's screening of the gap and the mixing of their states. Barriers read from transistors can be far lower. Only pure Fe, Co and Ni have spin, and no charge density wave is looked for, though a contact's free top layer can relax into one. The sheet can shift one thin slab's work function by up to about 0.3 eV.", "caution": "Some of these results are doubtful; see the notes after them.", "definitions": "The electron barrier is the sheet's conduction edge less the Fermi level, and the hole barrier the Fermi level less its valence edge. The spacing is between the two facing planes of atoms. The work of separation parts the two without letting either relax.", "free_sheet": {"structure": "2H", "lattice_A": [3.304, 3.304], "ionisation_energy_eV": 5.622, "electron_affinity_eV": 3.817}, "values": {"electron_barrier_eV": 0.337, "hole_barrier_eV": 1.468, "work_function_of_slab_underside_eV": 4.008, "vacuum_level_change_on_adding_sheet_eV": 0.152, "rigid_work_of_separation_J_per_m2": 0.574, "spacing_between_outer_planes_A": 3.137}, "cells": [{"contact_thickness": "4 planes", "contact_strains": [-0.0066, -0.0168], "area_A2": 75.62, "weight": 0.5, "values": {"electron_barrier_eV": 0.285, "hole_barrier_eV": 1.52, "work_function_of_slab_underside_eV": 3.933, "vacuum_level_change_on_adding_sheet_eV": 0.174, "rigid_work_of_separation_J_per_m2": 0.577, "spacing_between_outer_planes_A": 3.134}, "largest_force_eV_per_A": 0.036, "structure_from_learned_potential": {"cell_A": [[3.304, 0.0, 0.0], [0.0, 22.888, 0.0], [0.0, 0.0, 27.828]], "symbols": ["Mo", "Se", "Se", "Mo", "Se", "Se", "Mo", "Se", "Se", "Mo", "Se", "Se", "Mo", "Se", "Se", "Mo", "Se", "Se", "Mo", "Se", "Se", "Mo", "Se", "Se", "Zr", "Zr", "Zr", "Zr", "Zr", "Zr", "Zr", "C", "C", "C", "C", "C", "C", "C", "Zr", "Zr", "Zr", "Zr", "Zr", "Zr", "Zr", "C", "C", "C", "C", "C", "C", "C", "Zr", "Zr", "Zr", "Zr", "Zr", "Zr", "Zr", "C", "C", "C", "C", "C", "C", "C", "Zr", "Zr", "Zr", "Zr", "Zr", "Zr", "Zr", "C", "C", "C", "C", "C", "C", "C"], "positions_A": [[2.34, 14.783, 18.874], [2.358, 16.765, 20.439], [2.375, 16.629, 17.147], [4.012, 17.666, 18.752], [3.988, 19.594, 20.385], [3.974, 19.583, 17.092], [2.333, 20.559, 18.736], [2.357, 22.421, 20.447], [2.372, 22.532, 17.155], [4.012, 23.444, 18.834], [3.992, 25.256, 20.6], [3.982, 25.444, 17.291], [2.338, 26.299, 18.997], [2.354, 28.121, 20.758], [2.365, 28.274, 17.453], [4.009, 29.144, 19.14], [3.999, 31.027, 20.828], [3.992, 31.047, 17.504], [2.346, 31.974, 19.16], [2.355, 33.936, 20.752], [2.365, 33.805, 17.444], [4.008, 34.819, 19.047], [3.993, 36.814, 20.59], [3.982, 36.622, 17.278], [0.016, 19.618, 14.042], [-0.012, 16.355, 14.039], [0.013, 13.088, 14.042], [-0.003, 9.812, 14.039], [-0.001, 6.535, 14.04], [0.011, 3.26, 14.042], [-0.01, -0.007, 14.039], [1.649, 21.251, 14.013], [1.654, 17.99, 14.013], [1.656, 14.725, 14.019], [1.646, 11.454, 14.031], [1.661, 8.175, 14.036], [1.645, 4.896, 14.032], [1.659, 1.626, 14.021], [1.652, 21.254, 11.72], [1.652, 17.984, 11.72], [1.652, 14.714, 11.72], [1.652, 11.444, 11.72], [1.652, 8.174, 11.72], [1.652, 4.905, 11.72], [1.652, 1.635, 11.72], [0.0, 0.0, 11.75], [0.0, 19.619, 11.75], [0.0, 16.349, 11.75], [0.0, 13.079, 11.75], [0.0, 9.809, 11.75], [0.0, 6.54, 11.75], [0.0, 3.27, 11.75], [0.0, 0.0, 9.385], [0.0, 19.619, 9.385], [0.0, 16.349, 9.385], [0.0, 13.079, 9.385], [0.0, 9.809, 9.385], [0.0, 6.54, 9.385], [0.0, 3.27, 9.385], [1.652, 1.635, 9.341], [1.652, 21.254, 9.341], [1.652, 17.984, 9.341], [1.652, 14.714, 9.341], [1.652, 11.444, 9.341], [1.652, 8.174, 9.341], [1.652, 4.905, 9.341], [1.652, 1.635, 7.072], [1.652, 21.254, 7.072], [1.652, 17.984, 7.072], [1.652, 14.714, 7.072], [1.652, 11.444, 7.072], [1.652, 8.174, 7.072], [1.652, 4.905, 7.072], [3.304, 3.27, 7.0], [3.304, 0.0, 7.0], [3.304, 19.619, 7.0], [3.304, 16.349, 7.0], [3.304, 13.079, 7.0], [3.304, 9.809, 7.0], [3.304, 6.54, 7.0]]}, "structure_after_dft": {"cell_A": [[3.304, 0.0, 0.0], [0.0, 22.888, 0.0], [0.0, 0.0, 27.828]], "symbols": ["Mo", "Se", "Se", "Mo", "Se", "Se", "Mo", "Se", "Se", "Mo", "Se", "Se", "Mo", "Se", "Se", "Mo", "Se", "Se", "Mo", "Se", "Se", "Mo", "Se", "Se", "Zr", "Zr", "Zr", "Zr", "Zr", "Zr", "Zr", "C", "C", "C", "C", "C", "C", "C", "Zr", "Zr", "Zr", "Zr", "Zr", "Zr", "Zr", "C", "C", "C", "C", "C", "C", "C", "Zr", "Zr", "Zr", "Zr", "Zr", "Zr", "Zr", "C", "C", "C", "C", "C", "C", "C", "Zr", "Zr", "Zr", "Zr", "Zr", "Zr", "Zr", "C", "C", "C", "C", "C", "C", "C"], "positions_A": [[2.361, 14.797, 18.755], [2.4, 16.776, 20.324], [2.42, 16.653, 17.019], [4.056, 17.684, 18.645], [4.019, 19.604, 20.29], [4.005, 19.612, 16.987], [2.365, 20.579, 18.647], [2.399, 22.431, 20.364], [2.417, 22.56, 17.055], [4.054, 23.46, 18.755], [4.014, 25.254, 20.538], [4.0, 25.474, 17.218], [2.358, 26.31, 18.95], [2.38, 28.119, 20.73], [2.388, 28.294, 17.412], [4.033, 29.148, 19.12], [4.016, 31.048, 20.793], [4.009, 31.041, 17.47], [2.364, 31.986, 19.122], [2.381, 33.974, 20.671], [2.392, 33.788, 17.354], [4.034, 34.829, 18.955], [4.012, 36.839, 20.469], [3.996, 36.621, 17.151], [0.017, 19.616, 14.06], [-0.024, 16.353, 14.063], [0.014, 13.088, 14.07], [-0.005, 9.814, 14.058], [-0.008, 6.537, 14.057], [0.016, 3.259, 14.071], [-0.025, -0.009, 14.066], [1.648, 21.249, 14.073], [1.643, 17.99, 14.073], [1.657, 14.725, 14.082], [1.643, 11.454, 14.09], [1.658, 8.175, 14.093], [1.646, 4.896, 14.092], [1.652, 1.624, 14.084], [1.652, 21.254, 11.752], [1.652, 17.984, 11.752], [1.652, 14.714, 11.752], [1.652, 11.444, 11.752], [1.652, 8.174, 11.752], [1.652, 4.905, 11.752], [1.652, 1.635, 11.752], [0.0, 0.0, 11.772], [0.0, 19.619, 11.772], [0.0, 16.349, 11.772], [0.0, 13.079, 11.772], [0.0, 9.809, 11.772], [0.0, 6.54, 11.772], [0.0, 3.27, 11.772], [0.0, 0.0, 9.416], [0.0, 19.619, 9.416], [0.0, 16.349, 9.416], [0.0, 13.079, 9.416], [0.0, 9.809, 9.416], [0.0, 6.54, 9.416], [0.0, 3.27, 9.416], [1.652, 1.635, 9.386], [1.652, 21.254, 9.386], [1.652, 17.984, 9.386], [1.652, 14.714, 9.386], [1.652, 11.444, 9.386], [1.652, 8.174, 9.386], [1.652, 4.905, 9.386], [1.652, 1.635, 7.116], [1.652, 21.254, 7.116], [1.652, 17.984, 7.116], [1.652, 14.714, 7.116], [1.652, 11.444, 7.116], [1.652, 8.174, 7.116], [1.652, 4.905, 7.116], [3.304, 3.27, 7.061], [3.304, 0.0, 7.061], [3.304, 19.619, 7.061], [3.304, 16.349, 7.061], [3.304, 13.079, 7.061], [3.304, 9.809, 7.061], [3.304, 6.54, 7.061]]}}, {"contact_thickness": "5 planes", "contact_strains": [-0.0066, -0.0168], "area_A2": 75.62, "weight": 0.5, "values": {"electron_barrier_eV": 0.389, "hole_barrier_eV": 1.416, "work_function_of_slab_underside_eV": 4.083, "vacuum_level_change_on_adding_sheet_eV": 0.131, "rigid_work_of_separation_J_per_m2": 0.571, "spacing_between_outer_planes_A": 3.139}, "largest_force_eV_per_A": 0.026, "structure_from_learned_potential": {"cell_A": [[3.304, 0.0, 0.0], [0.0, 22.888, 0.0], [0.0, 0.0, 30.21]], "symbols": ["Mo", "Se", "Se", "Mo", "Se", "Se", "Mo", "Se", "Se", "Mo", "Se", "Se", "Mo", "Se", "Se", "Mo", "Se", "Se", "Mo", "Se", "Se", "Mo", "Se", "Se", "Zr", "Zr", "Zr", "Zr", "Zr", "Zr", "Zr", "C", "C", "C", "C", "C", "C", "C", "Zr", "Zr", "Zr", "Zr", "Zr", "Zr", "Zr", "C", "C", "C", "C", "C", "C", "C", "Zr", "Zr", "Zr", "Zr", "Zr", "Zr", "Zr", "C", "C", "C", "C", "C", "C", "C", "Zr", "Zr", "Zr", "Zr", "Zr", "Zr", "Zr", "C", "C", "C", "C", "C", "C", "C", "Zr", "Zr", "Zr", "Zr", "Zr", "Zr", "Zr", "C", "C", "C", "C", "C", "C", "C"], "positions_A": [[0.89, 0.548, 21.222], [0.867, 2.361, 22.988], [0.857, 2.547, 19.686], [2.516, 3.407, 21.388], [2.532, 5.23, 23.146], [2.542, 5.378, 19.834], [0.882, 6.247, 21.524], [0.87, 8.133, 23.21], [0.863, 8.15, 19.893], [2.521, 9.082, 21.543], [2.53, 11.043, 23.135], [2.54, 10.911, 19.82], [0.879, 11.922, 21.428], [0.865, 13.918, 22.97], [0.854, 13.726, 19.665], [2.516, 14.778, 21.256], [2.536, 16.759, 22.82], [2.553, 16.625, 19.525], [0.887, 17.66, 21.133], [0.863, 19.587, 22.768], [0.848, 19.576, 19.476], [2.512, 20.554, 21.121], [2.538, 22.413, 22.834], [2.554, 22.53, 19.538], [0.014, 19.618, 16.412], [-0.013, 16.355, 16.414], [0.012, 13.087, 16.411], [-0.002, 9.813, 16.413], [-0.0, 6.534, 16.413], [0.009, 3.261, 16.412], [-0.012, -0.008, 16.414], [1.649, 21.251, 16.393], [1.654, 17.99, 16.392], [1.655, 14.726, 16.399], [1.646, 11.454, 16.409], [1.662, 8.175, 16.416], [1.643, 4.896, 16.412], [1.659, 1.626, 16.401], [1.652, 21.254, 14.092], [1.652, 17.984, 14.092], [1.652, 14.714, 14.092], [1.652, 11.444, 14.092], [1.652, 8.174, 14.092], [1.652, 4.905, 14.092], [1.652, 1.635, 14.092], [0.0, 0.0, 14.125], [0.0, 19.619, 14.125], [0.0, 16.349, 14.125], [0.0, 13.079, 14.125], [0.0, 9.809, 14.125], [0.0, 6.54, 14.125], [0.0, 3.27, 14.125], [0.0, 0.0, 11.735], [0.0, 19.619, 11.735], [0.0, 16.349, 11.735], [0.0, 13.079, 11.735], [0.0, 9.809, 11.735], [0.0, 6.54, 11.735], [0.0, 3.27, 11.735], [1.652, 1.635, 11.725], [1.652, 21.254, 11.725], [1.652, 17.984, 11.725], [1.652, 14.714, 11.725], [1.652, 11.444, 11.725], [1.652, 8.174, 11.725], [1.652, 4.905, 11.725], [1.652, 1.635, 9.392], [1.652, 21.254, 9.392], [1.652, 17.984, 9.392], [1.652, 14.714, 9.392], [1.652, 11.444, 9.392], [1.652, 8.174, 9.392], [1.652, 4.905, 9.392], [3.304, 3.27, 9.354], [3.304, 0.0, 9.354], [3.304, 19.619, 9.354], [3.304, 16.349, 9.354], [3.304, 13.079, 9.354], [3.304, 9.809, 9.354], [3.304, 6.54, 9.354], [0.0, 3.27, 7.08], [0.0, 0.0, 7.08], [0.0, 19.619, 7.08], [0.0, 16.349, 7.08], [0.0, 13.079, 7.08], [0.0, 9.809, 7.08], [0.0, 6.54, 7.08], [1.652, 4.905, 7.0], [1.652, 1.635, 7.0], [1.652, 21.254, 7.0], [1.652, 17.984, 7.0], [1.652, 14.714, 7.0], [1.652, 11.444, 7.0], [1.652, 8.174, 7.0]]}, "structure_after_dft": {"cell_A": [[3.304, 0.0, 0.0], [0.0, 22.888, 0.0], [0.0, 0.0, 30.21]], "symbols": ["Mo", "Se", "Se", "Mo", "Se", "Se", "Mo", "Se", "Se", "Mo", "Se", "Se", "Mo", "Se", "Se", "Mo", "Se", "Se", "Mo", "Se", "Se", "Mo", "Se", "Se", "Zr", "Zr", "Zr", "Zr", "Zr", "Zr", "Zr", "C", "C", "C", "C", "C", "C", "C", "Zr", "Zr", "Zr", "Zr", "Zr", "Zr", "Zr", "C", "C", "C", "C", "C", "C", "C", "Zr", "Zr", "Zr", "Zr", "Zr", "Zr", "Zr", "C", "C", "C", "C", "C", "C", "C", "Zr", "Zr", "Zr", "Zr", "Zr", "Zr", "Zr", "C", "C", "C", "C", "C", "C", "C", "Zr", "Zr", "Zr", "Zr", "Zr", "Zr", "Zr", "C", "C", "C", "C", "C", "C", "C"], "positions_A": [[0.888, 0.563, 21.135], [0.855, 2.357, 22.92], [0.84, 2.576, 19.603], [2.503, 3.414, 21.332], [2.529, 5.225, 23.108], [2.537, 5.396, 19.788], [0.879, 6.251, 21.496], [0.863, 8.154, 23.166], [0.856, 8.142, 19.846], [2.514, 9.092, 21.495], [2.529, 11.08, 23.043], [2.54, 10.893, 19.722], [0.877, 11.933, 21.326], [0.851, 13.943, 22.842], [0.833, 13.727, 19.527], [2.501, 14.793, 21.129], [2.537, 16.771, 22.699], [2.554, 16.65, 19.392], [0.888, 17.679, 21.019], [0.85, 19.598, 22.664], [0.833, 19.605, 19.36], [2.498, 20.573, 21.021], [2.537, 22.42, 22.742], [2.553, 22.558, 19.431], [0.022, 19.616, 16.428], [-0.018, 16.352, 16.431], [0.016, 13.087, 16.434], [-0.004, 9.815, 16.427], [-0.006, 6.536, 16.425], [0.017, 3.261, 16.434], [-0.02, -0.008, 16.435], [1.653, 21.249, 16.448], [1.649, 17.988, 16.447], [1.661, 14.725, 16.455], [1.646, 11.454, 16.464], [1.659, 8.176, 16.468], [1.648, 4.896, 16.466], [1.656, 1.624, 16.458], [1.652, 21.254, 14.117], [1.652, 17.984, 14.117], [1.652, 14.714, 14.117], [1.652, 11.444, 14.117], [1.652, 8.174, 14.117], [1.652, 4.905, 14.117], [1.652, 1.635, 14.117], [0.0, 0.0, 14.148], [0.0, 19.619, 14.148], [0.0, 16.349, 14.148], [0.0, 13.079, 14.148], [0.0, 9.809, 14.148], [0.0, 6.54, 14.148], [0.0, 3.27, 14.148], [0.0, 0.0, 11.768], [0.0, 19.619, 11.768], [0.0, 16.349, 11.768], [0.0, 13.079, 11.768], [0.0, 9.809, 11.768], [0.0, 6.54, 11.768], [0.0, 3.27, 11.768], [1.652, 1.635, 11.762], [1.652, 21.254, 11.762], [1.652, 17.984, 11.762], [1.652, 14.714, 11.762], [1.652, 11.444, 11.762], [1.652, 8.174, 11.762], [1.652, 4.905, 11.762], [1.652, 1.635, 9.419], [1.652, 21.254, 9.419], [1.652, 17.984, 9.419], [1.652, 14.714, 9.419], [1.652, 11.444, 9.419], [1.652, 8.174, 9.419], [1.652, 4.905, 9.419], [3.304, 3.27, 9.382], [3.304, 0.0, 9.382], [3.304, 19.619, 9.382], [3.304, 16.349, 9.382], [3.304, 13.079, 9.382], [3.304, 9.809, 9.382], [3.304, 6.54, 9.382], [0.0, 3.27, 7.117], [0.0, 0.0, 7.117], [0.0, 19.619, 7.117], [0.0, 16.349, 7.117], [0.0, 13.079, 7.117], [0.0, 9.809, 7.117], [0.0, 6.54, 7.117], [1.652, 4.905, 7.056], [1.652, 1.635, 7.056], [1.652, 21.254, 7.056], [1.652, 17.984, 7.056], [1.652, 14.714, 7.056], [1.652, 11.444, 7.056], [1.652, 8.174, 7.056]]}}], "notes_on_the_results": {"notes": ["some of the sheet's atoms lie about a bond's length from the contact's, so mixed states may lie in its gap"]}, "run_times": ["starting structure from the learned potential PET-MAD, 2 runs (80 to 94 atoms): 56 to 67 s each on 16 vCPUs (AMD EPYC).", "r²SCAN+rVV10 relaxation in our DFT code, 2 runs (80 to 94 atoms): 1,334 to 1,919 s each on 16 vCPUs (AMD EPYC).", "r²SCAN+rVV10 single point in our DFT code, 2 runs (80 to 94 atoms): 228 to 380 s each on 60 vCPUs (AMD EPYC).", "r²SCAN+rVV10 single points on the whole and its two parts in our DFT code, 2 runs (80 to 94 atoms): 268 to 722 s each on 16 vCPUs (AMD EPYC)."]}